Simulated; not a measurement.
{"formula": "BaGdCuSe3", "space_group": "Cmcm", "property": "effective masses", "method": {"name": "r²SCAN+rVV10 without spin–orbit coupling or phonons, as the bare bands' conductivity masses, averaged over each edge's carriers at 300 K", "program": "The DFT code and BoltzTraP2 26.3.1", "known_error": "We have no test on magnets, whose masses depend strongly on the functional."}, "notes": ["A carrier's mass is the harmonic mean over directions.", "The distance to the next band is the least at one k-point, among the states within 0.1 eV of the edge.", "Spin–orbit coupling on its heavy atoms can change the masses markedly.", "The moments are held in their order, which a real crystal may have lost at 300 K. Another order, even of nearly the same energy, can halve or double a heavy mass.", "The remaining notes are on the crystal's structure and ground state.", "The gap in r²SCAN+rVV10 is typically 20 to 30% too narrow, by our tests.", "r²SCAN+rVV10 can choose the wrong magnetic order, or give one to a crystal that really has none."], "structure": {"cell": {"a": 4.17, "b": 13.912, "c": 10.673}, "sites": [["Ba", "4c", 0, 0.2541, 0.25], ["Gd", "4a", 0, 0, 0], ["Cu", "4c", 0, 0.5328, 0.25], ["Se", "4c", 0, 0.9319, 0.25], ["Se", "8f", 0, 0.3641, 0.5638]], "relaxed_in": "r²SCAN+rVV10", "starting_structure": "a measured one from the Crystallography Open Database"}, "values": {"electron_mass_mₑ": 0.61, "electron_masses_by_direction_mₑ": {"along a": 0.38, "along b": 0.83, "along c": 0.94}, "electron_density_of_states_mass_mₑ": 0.66, "effective_density_of_conduction_states_at_300_K_per_cm3": 1.3e+19, "distance_to_the_next_conduction_band_of_its_spin_eV": 0.44, "hole_mass_mₑ": 0.82, "hole_masses_by_direction_mₑ": {"along a": 0.46, "along c": 1.3, "along b": 1.5}, "hole_density_of_states_mass_mₑ": 0.89, "effective_density_of_valence_states_at_300_K_per_cm3": 2.1e+19, "distance_to_the_next_valence_band_of_its_spin_eV": 0.02}, "ground_state": {"method": "r²SCAN+rVV10", "program": "dft", "energy_above_hull_meV_per_atom": 0, "magnetic_order": "antiferromagnetic"}, "notes_on_the_results": {"notes": ["The magnetic cell is twice as large as the crystal's primitive cell. That folds the bands, so the next band can be the same one, brought from another wavevector."]}, "run_times": {"this_property": ["r²SCAN+rVV10 single point with band energies, 6 runs (24 atoms, 72 k-points, spin-polarised): from 64 s (bands at 32 k-points) to 3.6 min (bands at 320 k-points) on 16 vCPUs (AMD EPYC), summing to 15 min.", "BoltzTraP2, band interpolation and Boltzmann transport (24 atoms, 12 bands, 520 irreducible k-points): 14 s on 4 vCPUs (AMD EPYC).", "Together these used 4.1 vCPU-hours."]}}